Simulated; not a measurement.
{"formula": "Bi4Ti3O12", "space_group": "Pc", "property": "electric field gradients and quadrupole couplings", "method": {"name": "r²SCAN", "program": "dft", "known_error": "In our tests on 74 crystals, 83 quadrupole couplings of various elements lay typically 10% from the measured ones, and within 25% four times in five, though small ones can be far off."}, "notes": ["The gradients are for atoms at rest. Vzz is the tensor's principal value of largest size. A coupling is the size of eQVzz/h, for the isotope's tabulated quadrupole moment Q (Stone, IAEA, INDC(NDS)-0833, 2021, and for Bi arXiv:2503.19488). A site's number counts its element's sites in the structure's order. The gradients are calculated with harder PAW data than usual, which can change the gradients at elements other than Bi by about a tenth.", "Spin–orbit coupling is left out, which can move the gradients at and beside Bi. In our tests it moved some heavy elements' by next to nothing, and Bi's in Bi₂Se₃ by over half.", "The remaining notes are on the crystal's structure and ground state.", "With spin–orbit coupling a gap in r²SCAN is usually too narrow, so it needn't be nearer the real one than the gap without."], "caution": "Some of these results are doubtful; see the notes after them.", "structure": {"cell": {"a": 16.788, "b": 5.411, "c": 5.464, "beta": 99.34}, "sites": [["Bi", "2a", 0, 0.227, 0], ["Bi", "2a", 0.154, 0.2712, 0.5817], ["Bi", "2a", 0.446, 0.2465, 0.7438], ["Bi", "2a", 0.7114, 0.25, 0.8806], ["Ti", "2a", 0.3226, 0.2508, 0.2317], ["Ti", "2a", 0.5814, 0.2524, 0.3575], ["Ti", "2a", 0.8346, 0.2521, 0.4901], ["O", "2a", 0.0782, 0.4896, 0.8176], ["O", "2a", 0.0784, 0.01, 0.3177], ["O", "2a", 0.2183, 0.3041, 0.1861], ["O", "2a", 0.3347, 0.0352, 0.5379], ["O", "2a", 0.3585, 0.4839, 1.0007], ["O", "2a", 0.4656, 0.1856, 0.3481], ["O", "2a", 0.5661, 0.4634, 0.6677], ["O", "2a", 0.6004, 0.0265, 0.1247], ["O", "2a", 0.6984, 0.3228, 0.4673], ["O", "2a", 0.8, 0.0281, 0.2179], ["O", "2a", 0.8276, 0.4516, 0.8028], ["O", "2a", 0.9397, 0.1909, 0.5528]], "relaxed_in": "r²SCAN", "starting_structure": "a calculated one from the Materials Project"}, "values": {"sites": {"Bi1": {"Vzz_1e21_V_per_m2": -40.6, "asymmetry": 0.4, "Vzz_axis": "at 17° to its shortest bond (to O)", "isotope": "209Bi", "quadrupole_coupling_size_MHz": 414, "highest_NQR_line_MHz": 68.2}, "Bi2": {"Vzz_1e21_V_per_m2": -41.0, "asymmetry": 0.44, "Vzz_axis": "at 22° to its shortest bond (to O)", "isotope": "209Bi", "quadrupole_coupling_size_MHz": 419, "highest_NQR_line_MHz": 68.7}, "Bi3": {"Vzz_1e21_V_per_m2": -24.6, "asymmetry": 0.24, "Vzz_axis": "at 29° to its shortest bond (to O)", "isotope": "209Bi", "quadrupole_coupling_size_MHz": 251, "highest_NQR_line_MHz": 41.6}, "Bi4": {"Vzz_1e21_V_per_m2": -21.8, "asymmetry": 0.43, "Vzz_axis": "at 26° to its shortest bond (to O)", "isotope": "209Bi", "quadrupole_coupling_size_MHz": 223, "highest_NQR_line_MHz": 36.6}, "Ti1": {"Vzz_1e21_V_per_m2": 2.08, "asymmetry": 0.71, "isotope": "49Ti", "quadrupole_coupling_size_MHz": 12.4, "highest_NQR_line_MHz": 2.52}, "Ti2": {"Vzz_1e21_V_per_m2": -2.2, "asymmetry": 0.54, "isotope": "49Ti", "quadrupole_coupling_size_MHz": 13.1, "highest_NQR_line_MHz": 2.73}, "Ti3": {"Vzz_1e21_V_per_m2": 2.47, "asymmetry": 0.67, "isotope": "49Ti", "quadrupole_coupling_size_MHz": 14.8, "highest_NQR_line_MHz": 3.02}, "O1": {"Vzz_1e21_V_per_m2": -3.5, "asymmetry": 0.69, "isotope": "17O", "quadrupole_coupling_size_MHz": 2.17, "highest_NQR_line_MHz": 0.603}, "O2": {"Vzz_1e21_V_per_m2": -2.74, "asymmetry": 0.94, "isotope": "17O", "quadrupole_coupling_size_MHz": 1.69, "highest_NQR_line_MHz": 0.453}, "O3": {"Vzz_1e21_V_per_m2": -2.35, "asymmetry": 0.42, "isotope": "17O", "quadrupole_coupling_size_MHz": 1.46, "highest_NQR_line_MHz": 0.423}, "O4": {"Vzz_1e21_V_per_m2": -3.07, "asymmetry": 0.15, "isotope": "17O", "quadrupole_coupling_size_MHz": 1.9, "highest_NQR_line_MHz": 0.567}, "O5": {"Vzz_1e21_V_per_m2": -2.36, "asymmetry": 0.23, "isotope": "17O", "quadrupole_coupling_size_MHz": 1.46, "highest_NQR_line_MHz": 0.433}, "O6": {"Vzz_1e21_V_per_m2": 3.05, "asymmetry": 0.34, "isotope": "17O", "quadrupole_coupling_size_MHz": 1.89, "highest_NQR_line_MHz": 0.554}, "O7": {"Vzz_1e21_V_per_m2": -1.76, "asymmetry": 0.93, "isotope": "17O", "quadrupole_coupling_size_MHz": 1.09, "highest_NQR_line_MHz": 0.292}, "O8": {"Vzz_1e21_V_per_m2": -0.9, "asymmetry": 0.88, "isotope": "17O", "quadrupole_coupling_size_MHz": 0.559, "highest_NQR_line_MHz": 0.151}, "O9": {"Vzz_1e21_V_per_m2": 2.54, "asymmetry": 0.62, "isotope": "17O", "quadrupole_coupling_size_MHz": 1.57, "highest_NQR_line_MHz": 0.442}, "O10": {"Vzz_1e21_V_per_m2": -1.89, "asymmetry": 0.18, "isotope": "17O", "quadrupole_coupling_size_MHz": 1.17, "highest_NQR_line_MHz": 0.349}, "O11": {"Vzz_1e21_V_per_m2": -2.99, "asymmetry": 0.17, "isotope": "17O", "quadrupole_coupling_size_MHz": 1.85, "highest_NQR_line_MHz": 0.552}, "O12": {"Vzz_1e21_V_per_m2": -2.51, "asymmetry": 0.61, "isotope": "17O", "quadrupole_coupling_size_MHz": 1.56, "highest_NQR_line_MHz": 0.439}}}, "ground_state": {"method": "r²SCAN", "program": "dft", "energy_above_hull_meV_per_atom": 0, "magnetic_order": "none"}, "notes_on_the_results": {"notes": ["By Löwdin's projections, Bi1's p orbital along the axis of Vzz holds 0.61 electrons, and the two across it 0.50 each on average; Bi2's p orbital along the axis of Vzz holds 0.62 electrons, and the two across it 0.51 each on average; Bi3's p orbital along the axis of Vzz holds 0.57 electrons, and the two across it 0.51 each on average. These counts move charge from anions to cations, so they compare only between sites with like neighbours, and to about 0.03 electron. So small an imbalance says little about the gradient.", "Where the asymmetry is near 1, Vzz's sign and axis say little.", "The remaining notes are on the crystal's structure and ground state.", "The ground state's band edges weren't searched for again with spin–orbit coupling, so its gap with that may be too wide.", "Without spin–orbit coupling, a wide gap in r²SCAN of an oxide of Bi is typically within about 10% of the measured edge of absorption."]}, "run_times": {"this_property": ["r²SCAN single point with electric field gradients (38 atoms, 84 k-points, 800 eV cutoff): 57 s on 16 vCPUs (AMD EPYC).", "r²SCAN single point (38 atoms, 84 k-points): 39 s on 16 vCPUs (AMD EPYC).", "Together these used 26 vCPU-minutes."]}}